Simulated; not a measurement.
{"formula": "La2MoTe3O12", "space_group": "Pnma", "property": "relaxed structure and formation energy", "method": {"name": "r²SCAN", "program": "dft", "known_error": "On oxides and halides in our tests, it missed measured formation enthalpies by 0.07 eV per atom and volumes by 1% on average. Its competing phases and elements may have used any of our builds. Put on one zero, their energies agreed within 0.13 meV per atom in nine of ten, but about one magnetic run in fifty ended in another state."}, "notes": ["A learned potential took the relaxation's first steps, and DFT finished it. No distortion of lower symmetry was looked for, except any that an order of spins or orbitals brings, so the crystal may be unstable against one.", "The values with spin–orbit coupling rest on a further run, with no atom moved. All the others leave it out.", "The hull is built from a list of measured and predicted phases of these elements, in the same method. Most of those were relaxed by a learned potential and then loosely by DFT, which in a few left the potential's cell as it was.", "In our tests the cohesive energies of 22 transition metals missed by 0.4 eV per atom on average, and a compound carries its elements' errors in proportion.", "A label such as Te1 counts that element's sites, in the structure's order.", "Our list of phases has no other structure of this formula, so none was compared.", "In a wide-gap oxide of Ti, V, Nb, Ta, Mo or W, the gap in r²SCAN is typically 0 to 15% below the measured edge of absorption, by our tests."], "structure": {"cell": {"a": 7.378, "b": 11.71, "c": 13.64}, "sites": [["La", "8d", 0.0944, 0.084, 0.1303], ["Mo", "4c", 0.3566, 0.25, 0.5952], ["Te", "4c", 0.0345, 0.25, 0.3801], ["Te", "8d", 0.1563, 0.5446, 0.3785], ["O", "4c", 0.0126, 0.25, 0.2433], ["O", "4c", 0.1215, 0.25, 0.5834], ["O", "4c", 0.2886, 0.25, 0.0873], ["O", "4c", 0.4503, 0.25, 0.4737], ["O", "8d", 0.0246, 0.5684, 0.6003], ["O", "8d", 0.0719, 0.6274, 0.1609], ["O", "8d", 0.1764, -0.0024, 0.9725], ["O", "8d", 0.2271, 0.5406, 0.7813]], "relaxed_in": "r²SCAN", "before_relaxation": {"source": "a measured one from the Crystallography Open Database", "space_group": "Pnma", "cell": {"a": 7.315, "b": 11.711, "c": 13.602}, "sites": [["La", "8d", 0.0936, 0.084, 0.1302], ["Mo", "4c", 0.3562, 0.25, 0.5961], ["Te", "4c", 0.0347, 0.25, 0.3805], ["Te", "8d", 0.1544, 0.5453, 0.3778], ["O", "4c", 0.0117, 0.25, 0.2427], ["O", "4c", 0.117, 0.25, 0.586], ["O", "4c", 0.2868, 0.25, 0.0861], ["O", "4c", 0.4452, 0.25, 0.4733], ["O", "8d", 0.0255, 0.5688, 0.6005], ["O", "8d", 0.0761, 0.6281, 0.1616], ["O", "8d", 0.1775, 0, 0.9715], ["O", "8d", 0.2267, 0.5397, 0.7819]]}}, "values": {"formation_energy_eV_per_atom": -2.177, "energy_above_hull_meV_per_atom": 0, "cohesive_energy_eV_per_atom": 5.2, "band_gap_eV": 3.97, "gap_is_direct": false, "least_direct_gap_eV": 3.98, "density_g_per_cm3": 5.35, "volume_Å3_per_atom": 16.37, "magnetic_order": "none", "formation_energy_with_spin_orbit_eV_per_atom": -2.169, "band_gap_with_spin_orbit_eV": 3.95, "least_direct_gap_with_spin_orbit_eV": 3.97, "dimensions_of_bonding": 3, "is_polar": false, "nearest_neighbours_Å": {"Mo–O": 1.74, "Te–O": 1.86, "La–O": 2.45}, "neighbours": {"La": "9 O at 2.45 to 2.85 Å", "Mo": "4 O (1 at 1.74, 2 at 1.77 and 1 at 1.80 Å) [MoO₄ tetrahedron]", "Te1": "4 O (2 at 1.87 and 2 at 2.19 Å, the nearest two 99° apart)", "Te2": "3 O (1 at 1.86, 1 at 1.87 and 1 at 1.90 Å) [TeO₃ trigonal pyramid]", "O1, O3, O7 and O8": "1 Te at 1.86 to 1.87 Å and 2 La at 2.45 to 2.71 Å", "O2": "1 Mo at 1.74 Å", "O4": "1 Mo at 1.80 Å and 2 La at 2.63 Å", "O5": "2 Te at 1.90 and 2.19 Å (121° apart) and 1 La at 2.85 Å", "O6": "1 Mo at 1.77 Å and 1 La at 2.52 Å"}, "shortest_distances_of_other_pairs_Å": {"La–La": 3.89, "La–Mo": 3.96}, "lowest_mixture_of_other_formulas": [{"formula": "La2Te4O11", "space_group": "C2/c", "share_of_atoms": 0.472, "formation_energy_eV_per_atom": -1.98, "structure_is_from": "the Materials Project"}, {"formula": "La2MoTe4O14", "space_group": "P-1", "share_of_atoms": 0.292, "formation_energy_eV_per_atom": -2.015, "structure_is_by_analogy": true}, {"formula": "La2Mo3O12", "space_group": "C2/c", "share_of_atoms": 0.236, "formation_energy_eV_per_atom": -2.736, "structure_is_from": "the Materials Project"}], "energy_above_that_mixture_meV_per_atom": -9}, "measured": ["Measured at an unlisted temperature: a = 7.315 Å, b = 11.711 Å and c = 13.602 Å (Shen et al., Inorganic Chemistry, 2005; COD 4340408). The relaxed volume is 1.1% larger. In the measured cell, the relaxed fractional coordinates put every atom within 0.05 Å of its measured place.", "Measured: volume 16.18 Å³/atom (293 K, diffraction)."], "notes_on_the_results": {"notes": ["Through its 9 O, La shares a face with 1 La, edges with 1 La and 2 Te, and corners with 2 La, 2 Mo and 4 Te. Through its 4 O, Mo shares corners with 4 La. Through its 4 O, Te1 shares edges with 2 La, and corners with 2 La and 2 Te (Te–O–Te 121°). Through its 3 O, Te2 shares an edge with 1 La, and corners with 3 La and 1 Te (Te–O–Te 121°).", "The formation energy is relative to double hcp La, bcc Mo, trigonal Te and O₂ molecules.", "The relaxed crystal is itself among the listed phases, one from the Materials Project, and the Materials Project or the COD lists a sample in its space group.", "No moments survive from a start with parallel spins.", "The band gap is indirect, from a point near k = (0, 0.33, 0) to a point near k = (0.09, 0, 0). At their nearest, the two edges' k-points lie 0.20 Å⁻¹ apart. The least direct gap lies at Γ. Here k is in the reciprocal axes of the conventional cell."]}, "run_times": {"relaxation_and_ground_state": ["The learned potential PET-MAD, first guess at the structure, which DFT may not use (72 atoms): 26 s on 4 vCPUs (AMD EPYC).", "r²SCAN single point, 3 runs (72 atoms): from 17 s (8 k-points) to 34 s (54 k-points) on 16 vCPUs (AMD EPYC), summing to 76 s.", "r²SCAN relaxation (72 atoms, 12 k-points, 7 steps): 39 s on 16 vCPUs (AMD EPYC).", "r²SCAN single point with band energies, 3 runs (72 atoms, 12 k-points): from 24 s (bands at 8 k-points) to 1.8 min (bands at 53 k-points) on 16 vCPUs (AMD EPYC), summing to 2.9 min.", "r²SCAN+SOC single point with band energies (72 atoms, 8 k-points, bands at 14 k-points): 2.5 min on 16 vCPUs (AMD EPYC).", "Together these used 2.0 vCPU-hours."]}}